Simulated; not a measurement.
{"formula": "ThSnI6", "space_group": "P-31c", "property": "infrared spectrum", "method": {"name": "r²SCAN+rVV10, from the harmonic vibrations at Γ and the Born charges, with the response to a field in r²SCAN", "program": "dft", "known_error": "In our tests of r²SCAN on 200 measured infrared and Raman lines of 41 crystals, half of the frequencies were within 1.6% and nine in ten within 7%, soft ones worst, but no intensity was compared with a measurement."}, "notes": ["By symmetry, the optical modes are 3A1g + 7Eg, seen in Raman spectra alone; 4A2u + 8Eu, seen in infrared spectra alone; and 4A1u + 4A2g, seen in neither.", "Only a few kinds of bond are examined in naming a mode's motion, so it may also stretch others.", "The lines are at their harmonic, transverse frequencies. Stability away from Γ wasn't calculated. Intensities are areas, averaged over directions and for a mole of the formula as it's written. A relative one has the largest as 100, and is null where symmetry forbids the line. Brackets give the direction of the field that is absorbed. Only the main shares of the kinetic energy are given.", "The values leave out spin–orbit coupling.", "The remaining notes are on the crystal's structure and ground state.", "The gap of a halide in r²SCAN+rVV10 is typically 25 to 35% too narrow, by our tests.", "With spin–orbit coupling a gap in r²SCAN+rVV10 is usually too narrow, so it needn't be nearer the real one than the gap without."], "values": {"infrared_active_lines": 12, "strongest_line_cm-1": 78, "its_intensity_km_per_mol": 732, "total_intensity_km_per_mol": 1658, "highest_polar_longitudinal_frequency_cm-1": 161, "lines": [{"frequency_cm-1": 26, "symmetry": "Eu (⊥ c)", "relative_intensity": 0, "raman_active": false, "kinetic_energy": "I 87%", "motion": "turns ThI₆ groups"}, {"frequency_cm-1": 27, "symmetry": "Eg", "relative_intensity": null, "raman_active": true, "kinetic_energy": "I 73%, Th 27%", "motion": "shifts ThI₆ groups"}, {"frequency_cm-1": 31, "symmetry": "A2u (∥ c)", "relative_intensity": 2, "raman_active": false, "kinetic_energy": "I 75%, Sn 20%"}, {"frequency_cm-1": 32, "symmetry": "Eu (⊥ c)", "relative_intensity": 1, "raman_active": false, "kinetic_energy": "I 87%", "motion": "bends ThI₆ groups"}, {"frequency_cm-1": 41, "symmetry": "A2g", "relative_intensity": null, "raman_active": false, "kinetic_energy": "I 82%, Th 18%", "motion": "shifts ThI₆ groups"}, {"frequency_cm-1": 41, "symmetry": "Eg", "relative_intensity": null, "raman_active": true, "kinetic_energy": "I 99%", "motion": "bends ThI₆ groups"}, {"frequency_cm-1": 44, "symmetry": "Eu (⊥ c)", "relative_intensity": 0, "raman_active": false, "kinetic_energy": "I 51%, Sn 31%, Th 19%", "motion": "bends ThI₆ groups"}, {"frequency_cm-1": 45, "symmetry": "A1u", "relative_intensity": null, "raman_active": false, "kinetic_energy": "I 90%", "motion": "bends ThI₆ groups"}, {"frequency_cm-1": 47, "symmetry": "Eu (⊥ c)", "relative_intensity": 0, "raman_active": false, "kinetic_energy": "I 88%", "motion": "bends ThI₆ groups"}, {"frequency_cm-1": 48, "symmetry": "A2g", "relative_intensity": null, "raman_active": false, "kinetic_energy": "I 78%, Th 22%", "motion": "bends ThI₆ groups"}, {"frequency_cm-1": 50, "symmetry": "A1u", "relative_intensity": null, "raman_active": false, "kinetic_energy": "I 82%, Sn 18%", "motion": "bends ThI₆ groups"}, {"frequency_cm-1": 50, "symmetry": "A2u (∥ c)", "relative_intensity": 4, "raman_active": false, "kinetic_energy": "I 77%, Th 23%", "motion": "bends ThI₆ groups"}, {"frequency_cm-1": 51, "symmetry": "Eg", "relative_intensity": null, "raman_active": true, "kinetic_energy": "I 87%", "motion": "bends ThI₆ groups"}, {"frequency_cm-1": 58, "symmetry": "A1g", "relative_intensity": null, "raman_active": true, "kinetic_energy": "I 100%", "motion": "bends ThI₆ groups"}, {"frequency_cm-1": 65, "symmetry": "Eg", "relative_intensity": null, "raman_active": true, "kinetic_energy": "I 100%", "motion": "bends ThI₆ groups"}, {"frequency_cm-1": 74, "symmetry": "A1g", "relative_intensity": null, "raman_active": true, "kinetic_energy": "I 100%", "motion": "bends ThI₆ groups"}, {"frequency_cm-1": 74, "symmetry": "A2u (∥ c)", "relative_intensity": 60, "raman_active": false, "kinetic_energy": "Sn 54%, I 45%"}, {"frequency_cm-1": 75, "symmetry": "A2g", "relative_intensity": null, "raman_active": false, "kinetic_energy": "I 87%", "motion": "turns ThI₆ groups"}, {"frequency_cm-1": 78, "symmetry": "Eu (⊥ c)", "relative_intensity": 100, "raman_active": false, "kinetic_energy": "Sn 59%, I 39%"}, {"frequency_cm-1": 80, "symmetry": "Eg", "relative_intensity": null, "raman_active": true, "kinetic_energy": "I 88%", "motion": "bends ThI₆ groups"}, {"frequency_cm-1": 88, "symmetry": "Eu (⊥ c)", "relative_intensity": 2, "raman_active": false, "kinetic_energy": "I 63%, Sn 37%"}, {"frequency_cm-1": 101, "symmetry": "Eu (⊥ c)", "relative_intensity": 0, "raman_active": false, "kinetic_energy": "I 80%, Sn 20%", "motion": "stretches Th–I antisymmetrically"}, {"frequency_cm-1": 103, "symmetry": "A1u", "relative_intensity": null, "raman_active": false, "kinetic_energy": "Sn 54%, I 46%"}, {"frequency_cm-1": 114, "symmetry": "Eg", "relative_intensity": null, "raman_active": true, "kinetic_energy": "I 100%", "motion": "stretches Th–I antisymmetrically"}, {"frequency_cm-1": 132, "symmetry": "Eu (⊥ c)", "relative_intensity": 39, "raman_active": false, "kinetic_energy": "Th 51%, I 36%", "motion": "stretches Th–I antisymmetrically"}, {"frequency_cm-1": 134, "symmetry": "A2u (∥ c)", "relative_intensity": 19, "raman_active": false, "kinetic_energy": "Th 51%, I 34%", "motion": "stretches Th–I antisymmetrically"}, {"frequency_cm-1": 137, "symmetry": "A1g", "relative_intensity": null, "raman_active": true, "kinetic_energy": "I 100%", "motion": "stretches Th–I symmetrically"}, {"frequency_cm-1": 138, "symmetry": "A1u", "relative_intensity": null, "raman_active": false, "kinetic_energy": "I 82%, Sn 18%", "motion": "stretches Th–I symmetrically"}, {"frequency_cm-1": 139, "symmetry": "Eg", "relative_intensity": null, "raman_active": true, "kinetic_energy": "I 53%, Th 47%", "motion": "stretches Th–I antisymmetrically"}, {"frequency_cm-1": 162, "symmetry": "A2g", "relative_intensity": null, "raman_active": false, "kinetic_energy": "I 52%, Th 48%", "motion": "stretches Th–I antisymmetrically"}]}, "structure": {"cell": {"a": 7.571, "c": 13.997}, "sites": [["Th", "2c", "1/3", "2/3", 0.25], ["Sn", "2b", 0, 0, 0], ["I", "12i", -0.0092, 0.3415, 0.1257]], "relaxed_in": "r²SCAN+rVV10", "starting_structure": "a calculated one from the Materials Project"}, "ground_state": {"method": "r²SCAN+rVV10", "program": "dft", "energy_above_hull_meV_per_atom": 39, "magnetic_order": "none"}, "notes_on_the_results": {"notes": ["The Born charges, as means over directions and each element's atoms, are 5.83 for Th, 4.31 for Sn and −1.69 for I. A line's dipole needn't follow from the mean Born charges, since their principal values run from −3.98 to −0.35 for I."]}, "run_times": {"this_property": ["r²SCAN+rVV10 finite-difference Γ-point phonons with their ground state (16 atoms, 32 k-points): 87 s on 16 vCPUs (AMD EPYC).", "r²SCAN DFPT permittivity and Born charges with their ground state (16 atoms, 32 k-points, further k-points of its own for the field's response): 35 s on 16 vCPUs (AMD EPYC).", "Together these used 33 vCPU-minutes."]}}